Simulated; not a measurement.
{"material": "amorphous SiO₂/largely crystalline HfO₂ with an oxide layer of 75% Po and 25% Ra", "family": "dipole layers between amorphous silica and largely crystalline hafnia", "design": {"dopant": "Ra", "codopant": "Po", "share": 75}, "added_cations_1e14_per_cm2": {"Po": 5.44, "Ra": 1.81}, "method": "Learned potentials made this structure. NEP89 quenched the two films, and PET-MAD relaxed them, and then, with every mass set to 25 u, melted the middle of the stack at 5000 K, held it at 3200 K for 4.5 ps, cooled it to 1400 K in 9 ps and then to 100 K, and relaxed it. r²SCAN at 500 eV (PAW, Γ point, dipole correction) then relaxed it for up to 12 steps, towards 0.12 eV/Å. Atoms tagged 0 stayed where the potentials put them, and those tagged 2 moved as one body. The undoped stacks' and crystalline oxides' values were calculated beforehand in the DFT code, with the same PAW files. A threshold shift is the vacuum step of a blank, which is the same stack with a layer of HfO₂, less this stack's.", "check_against_measurements": "This method missed its check: for six elements, differences between mean shifts were 0.32 V off, where 0.25 was allowed and predicting no change gives 0.44. That supports a large change's direction, and not its size. The other quantities are unchecked. No measured shift was compared for Po. No measured shift was compared for Ra.", "limits": "There is no silicon channel, gate metal or fixed charge, and the layer was put at the interface by hand. The potentials have no explicit long-range electrostatics. PET-MAD's energies favour large dipoles more than r²SCAN's do, so it probably exaggerates differences between layers. The slab's free faces can set its gap. The melt's height is fixed by an assumed volume for each oxide, which the added thickness mostly repeats.", "note": "This is one small glass. Its step scatters from glass to glass by 0.6 to 1.2 V, depending on the layer, so only the mean of many is a prediction. A state's shares are as the DFT code divides it among the atoms, and another division would give other shares.", "zero_of_the_shifts": "The blank only adds HfO₂ to HfO₂, which should shift nothing, yet its vacuum step lies 0.26 ± 0.05 V from that of the stack with no layer, for an unknown cause. So the zero of these shifts is unsure by about that much, and those from the blank were mostly more negative than the measured ones.", "threshold_shift_of_all_cells_V": {"mean": -1.266, "standard_error": 0.074, "cells": 126, "mean_from_the_stack_with_no_layer": -0.997}, "r2SCAN": {"vacuum_step_hafnia_less_silica_eV": -0.462, "slab_gap_eV": 2.698, "highest_filled_state_shares": {"Si": 0.0, "O": 0.95, "Hf": 0.04, "Po": 0.01, "Ra": 0.0}, "lowest_empty_state_shares": {"Si": 0.01, "O": 0.45, "Hf": 0.03, "Po": 0.51, "Ra": 0.0}, "threshold_shift_V": -1.333, "largest_force_left_eV_per_angstrom": 1.026, "dopants": {"Po": {"effective_coordination_number": 3.97, "oxygen_bond_angstrom": 2.101, "share_of_its_oxygens_on_Si": 0.29, "share_of_its_oxygens_on_Hf": 0.67}, "Ra": {"effective_coordination_number": 9.1, "oxygen_bond_angstrom": 2.92, "share_of_its_oxygens_on_Si": 0.0, "share_of_its_oxygens_on_Hf": 1.0}}, "Si_O_Si_bridges": 42, "oxygens_on_one_Si": 12, "O_O_bonds": 0}, "structure_from_the_learned_potentials": {"cell_angstrom": [10.5, 10.5, 30.0], "elements": "Si O O Si O O Si O O O O O O O O O O O Si Si O Si O O O O Si Si O O Si O O Si Si O Si O Si Si O O O O Si Si O O O O O O O Si Si O O O Si Si Si O O Si O O O Si O O O Si O O O O Hf O O O O Hf O O O O Hf O O O O O O Hf O Hf O O Hf O O O O Hf Hf Hf Hf Hf O Hf Hf Hf Hf O Hf Hf Hf O Hf O O O O Hf O Hf O O O O O O O O O O Hf O O Hf O Hf O O O Po O O Ra Ra O Po Po O Po O O O O O O Po Po O O O", "tags": "0010011010001101100100001001101110110010011110000110110111001001011101011112112111121122221212222122122211212111212211221112211122121222112221121111111111111111111111", "positions_angstrom": [[9.808, 4.388, 6.273], [6.827, 3.411, 8.067], [9.69, 6.042, 11.997], [0.954, 9.727, 6.721], [6.502, 7.398, 5.725], [4.863, 6.667, 10.174], [2.994, 4.494, 9.438], [2.878, 5.903, 8.629], [8.685, 7.488, 10.049], [0.759, 0.532, 5.735], [5.803, 4.938, 6.277], [9.678, 7.114, 7.729], [8.154, 4.009, 12.624], [4.473, 0.689, 11.964], [9.866, 4.404, 7.888], [2.983, 8.318, 9.57], [8.236, 9.779, 12.199], [4.779, 7.23, 7.562], [6.358, 0.833, 6.709], [7.679, 0.197, 10.97], [8.28, 4.0, 5.879], [10.03, 7.358, 6.166], [0.396, 3.266, 5.781], [7.738, 0.859, 7.608], [6.432, 4.018, 10.639], [0.888, 8.255, 6.04], [6.811, 3.658, 6.471], [10.082, 6.937, 10.714], [2.283, 9.754, 11.891], [4.859, 0.7, 7.425], [0.124, 4.413, 9.306], [2.971, 7.222, 11.936], [4.966, 6.414, 15.974], [3.263, 0.778, 7.859], [5.805, 3.315, 9.311], [3.283, 4.775, 11.019], [3.914, 7.117, 8.905], [10.159, 9.804, 7.743], [6.94, 3.18, 11.955], [6.037, 6.415, 6.92], [4.265, 3.652, 8.886], [9.185, 5.606, 15.711], [5.728, 1.802, 9.771], [1.593, 3.712, 9.234], [4.092, 6.111, 11.523], [0.844, 1.93, 6.586], [7.196, 6.24, 8.079], [6.655, 10.052, 5.728], [10.175, 5.834, 5.599], [5.12, 5.842, 12.734], [0.391, 5.953, 9.727], [2.39, 1.992, 7.149], [0.604, 8.156, 11.004], [4.895, 0.594, 10.419], [7.415, 8.677, 6.122], [6.234, 10.07, 10.459], [9.75, 3.798, 10.534], [3.517, 0.597, 9.484], [9.21, 0.554, 8.254], [8.287, 7.394, 8.497], [1.473, 3.412, 13.964], [6.299, 2.237, 5.864], [8.869, 8.301, 5.478], [2.245, 8.385, 11.056], [10.222, 1.77, 7.785], [0.243, 3.843, 13.009], [7.497, 1.676, 11.676], [5.231, 8.027, 16.229], [7.6, 8.695, 7.764], [8.854, 0.35, 9.828], [2.43, 9.941, 7.389], [9.608, 4.42, 12.056], [10.182, 9.581, 17.126], [2.085, 2.049, 13.294], [6.219, 5.144, 20.888], [6.271, 9.078, 24.511], [7.941, 4.512, 16.78], [1.5, 9.924, 14.528], [2.773, 9.081, 24.513], [0.402, 3.235, 20.165], [10.364, 0.053, 20.581], [0.852, 5.278, 20.034], [2.613, 4.55, 14.075], [4.518, 6.676, 22.509], [0.303, 1.43, 18.138], [7.739, 5.373, 18.549], [4.516, 2.678, 24.085], [9.769, 6.64, 24.47], [1.019, 9.4, 22.7], [2.769, 3.826, 24.522], [1.841, 9.449, 18.529], [6.267, 1.385, 24.456], [3.719, 8.629, 16.452], [2.77, 0.015, 22.979], [1.012, 1.43, 22.5], [6.271, 0.016, 22.983], [4.515, 1.425, 22.499], [3.144, 2.819, 20.83], [9.771, 0.02, 22.986], [9.771, 9.083, 24.518], [8.568, 8.198, 19.349], [4.52, 9.398, 22.694], [8.02, 1.429, 22.504], [4.521, 7.932, 24.089], [1.535, 2.684, 17.232], [1.338, 1.519, 20.221], [1.017, 2.678, 24.09], [9.006, 0.842, 16.96], [6.264, 3.827, 24.512], [1.872, 9.392, 16.542], [7.737, 6.508, 20.229], [6.741, 9.401, 19.145], [8.022, 7.932, 24.09], [8.738, 2.81, 17.239], [6.268, 5.266, 22.989], [2.768, 5.267, 22.995], [10.44, 9.083, 19.18], [6.934, 0.656, 16.284], [1.02, 7.934, 24.095], [9.768, 1.387, 24.46], [2.978, 1.856, 18.629], [0.846, 3.021, 15.426], [1.41, 4.602, 18.115], [9.77, 5.27, 22.996], [8.023, 6.678, 22.508], [3.047, 0.401, 13.366], [9.494, 5.43, 20.838], [6.147, 0.13, 20.807], [8.02, 4.152, 22.703], [8.024, 9.401, 22.697], [3.454, 3.668, 16.586], [2.77, 6.639, 24.466], [1.002, 7.49, 16.202], [2.765, 1.385, 24.451], [1.019, 4.153, 22.708], [6.273, 6.636, 24.46], [4.416, 4.334, 20.276], [2.821, 0.124, 20.877], [4.515, 4.149, 22.698], [8.018, 2.68, 24.09], [9.767, 3.829, 24.522], [4.457, 1.258, 20.331], [2.687, 5.42, 20.873], [1.016, 6.681, 22.512], [9.774, 8.107, 13.88], [3.03, 5.635, 16.971], [8.184, 0.268, 18.635], [4.601, 0.603, 14.795], [3.539, 8.026, 20.194], [8.19, 2.688, 20.105], [9.034, 0.229, 14.847], [10.163, 10.003, 13.268], [6.587, 0.067, 14.385], [6.428, 3.944, 15.738], [4.906, 4.46, 14.3], [6.143, 8.338, 17.519], [4.931, 0.053, 18.588], [5.5, 2.809, 19.524], [6.029, 8.636, 14.905], [0.718, 7.232, 19.51], [6.226, 7.852, 20.284], [9.523, 7.613, 15.867], [4.478, 1.423, 17.055], [5.756, 3.016, 13.063], [4.126, 5.569, 18.67], [2.594, 0.926, 16.346]]}, "structure_after_r2SCAN": {"cell_angstrom": [10.5, 10.5, 30.0], "elements": "Si O O Si O O Si O O O O O O O O O O O Si Si O Si O O O O Si Si O O Si O O Si Si O Si O Si Si O O O O Si Si O O O O O O O Si Si O O O Si Si Si O O Si O O O Si O O O Si O O O O Hf O O O O Hf O O O O Hf O O O O O O Hf O Hf O O Hf O O O O Hf Hf Hf Hf Hf O Hf Hf Hf Hf O Hf Hf Hf O Hf O O O O Hf O Hf O O O O O O O O O O Hf O O Hf O Hf O O O Po O O Ra Ra O Po Po O Po O O O O O O Po Po O O O", "tags": "0010011010001101100100001001101110110010011110000110110111001001011101011112112111121122221212222122122211212111212211221112211122121222112221121111111111111111111111", "positions_angstrom": [[9.808, 4.388, 6.273], [6.827, 3.411, 8.067], [9.661, 5.978, 11.963], [0.954, 9.727, 6.721], [6.502, 7.398, 5.725], [4.884, 6.669, 10.153], [2.996, 4.498, 9.445], [2.878, 5.903, 8.629], [8.704, 7.478, 10.044], [0.759, 0.532, 5.735], [5.803, 4.938, 6.277], [9.678, 7.114, 7.729], [8.18, 3.904, 12.611], [4.451, 0.639, 11.948], [9.866, 4.404, 7.888], [2.988, 8.32, 9.566], [8.133, 9.643, 12.056], [4.779, 7.23, 7.562], [6.358, 0.833, 6.709], [7.622, 0.123, 10.876], [8.28, 4.0, 5.879], [10.03, 7.358, 6.166], [0.396, 3.266, 5.781], [7.738, 0.859, 7.608], [6.499, 4.002, 10.605], [0.888, 8.255, 6.04], [6.811, 3.658, 6.471], [10.086, 6.898, 10.711], [2.232, 9.838, 11.809], [4.859, 0.7, 7.425], [0.13, 4.389, 9.295], [3.051, 7.302, 11.95], [4.76, 6.293, 15.453], [3.263, 0.778, 7.859], [5.807, 3.315, 9.308], [3.272, 4.823, 11.028], [3.914, 7.117, 8.905], [10.159, 9.804, 7.743], [6.971, 3.101, 11.896], [6.037, 6.415, 6.92], [4.265, 3.652, 8.886], [9.351, 5.406, 15.37], [5.694, 1.813, 9.789], [1.604, 3.7, 9.241], [4.121, 6.149, 11.511], [0.844, 1.93, 6.586], [7.196, 6.24, 8.079], [6.655, 10.052, 5.728], [10.175, 5.834, 5.599], [5.16, 5.778, 12.682], [0.399, 5.925, 9.722], [2.39, 1.992, 7.149], [0.627, 8.102, 11.023], [4.854, 0.592, 10.398], [7.415, 8.677, 6.122], [6.166, 10.05, 10.348], [9.73, 3.752, 10.485], [3.479, 0.624, 9.477], [9.21, 0.554, 8.254], [8.287, 7.394, 8.497], [1.376, 3.505, 14.053], [6.299, 2.237, 5.864], [8.869, 8.301, 5.478], [2.262, 8.427, 11.058], [10.222, 1.77, 7.785], [0.288, 3.779, 12.888], [7.524, 1.593, 11.611], [5.083, 7.882, 15.792], [7.6, 8.695, 7.764], [8.859, 0.292, 9.809], [2.43, 9.941, 7.389], [9.602, 4.358, 12.012], [10.063, 9.303, 16.676], [2.366, 2.368, 13.377], [6.173, 4.895, 20.445], [6.218, 8.84, 24.106], [8.025, 4.381, 16.401], [1.355, 9.992, 14.256], [2.719, 8.843, 24.108], [0.525, 3.036, 19.367], [10.234, -0.074, 20.258], [0.764, 5.211, 19.611], [2.23, 4.855, 14.415], [4.464, 6.437, 22.104], [0.183, 1.066, 17.68], [7.783, 5.247, 18.118], [4.462, 2.44, 23.68], [9.716, 6.401, 24.065], [0.966, 9.162, 22.295], [2.716, 3.588, 24.118], [1.672, 9.348, 18.22], [6.213, 1.147, 24.051], [3.589, 8.511, 16.049], [2.716, -0.223, 22.575], [0.958, 1.192, 22.095], [6.218, -0.222, 22.578], [4.462, 1.187, 22.094], [3.11, 2.61, 20.469], [9.717, -0.218, 22.581], [9.718, 8.845, 24.113], [8.468, 7.961, 18.94], [4.467, 9.16, 22.289], [7.966, 1.191, 22.099], [4.468, 7.694, 23.685], [1.328, 2.62, 17.183], [1.308, 1.285, 19.925], [0.963, 2.44, 23.685], [8.947, 0.669, 16.58], [6.211, 3.588, 24.108], [1.778, 9.36, 16.27], [7.659, 6.298, 19.852], [6.648, 9.186, 18.708], [7.969, 7.694, 23.685], [8.611, 2.624, 16.929], [6.214, 5.028, 22.584], [2.715, 5.029, 22.59], [10.235, 9.008, 18.795], [6.869, 0.506, 16.012], [0.967, 7.696, 23.69], [9.714, 1.149, 24.056], [2.818, 1.603, 18.301], [0.62, 2.864, 15.339], [1.113, 4.7, 17.603], [9.716, 5.031, 22.591], [7.969, 6.44, 22.103], [2.98, 0.55, 13.355], [9.438, 5.132, 20.434], [6.119, -0.063, 20.384], [7.967, 3.914, 22.298], [7.97, 9.162, 22.292], [3.244, 3.473, 16.403], [2.716, 6.401, 24.061], [1.028, 7.366, 15.827], [2.712, 1.146, 24.046], [0.965, 3.915, 22.303], [6.219, 6.398, 24.056], [4.333, 4.166, 19.804], [2.772, -0.089, 20.481], [4.461, 3.911, 22.293], [7.964, 2.442, 23.685], [9.713, 3.591, 24.117], [4.411, 1.046, 19.968], [2.593, 5.2, 20.463], [0.962, 6.442, 22.107], [9.772, 8.039, 13.619], [2.768, 5.523, 16.512], [8.222, -0.068, 18.264], [4.591, 0.516, 14.599], [3.415, 7.807, 19.797], [8.109, 2.481, 19.731], [8.982, 0.205, 14.506], [10.106, 9.921, 12.991], [6.472, -0.058, 14.08], [6.435, 4.141, 15.305], [4.836, 4.34, 14.131], [6.048, 8.145, 17.059], [4.841, -0.119, 18.183], [5.329, 2.594, 18.992], [5.876, 8.538, 14.484], [0.566, 7.122, 19.131], [6.151, 7.634, 19.843], [9.563, 7.415, 15.559], [4.358, 1.392, 16.837], [5.76, 2.931, 12.942], [3.95, 5.374, 18.241], [2.56, 0.807, 15.982]]}, "run_times": ["melt and quench of 2 cells with the learned potential PET-MAD, 64 runs (166 atoms): 2,063 to 6,003 s each on 4 vCPUs (AMD EPYC, Intel Xeon).", "r²SCAN relaxation, 128 runs (166 atoms): 557 to 3,109 s each on 16 vCPUs (AMD EPYC, Intel Xeon).", "HSE06 single point, 4 runs (166 atoms): 847 to 1,569 s each on 16 vCPUs (AMD EPYC, Intel Xeon)."]}